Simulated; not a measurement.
{"material": "amorphous La₀.₇Si₀.₃O₁.₆₅ on 4H-SiC", "family": "amorphous insulators on GaN and silicon carbide", "design": {"channel": "4H-SiC", "host": "La", "guest": "Si", "share": 0.3, "nitrogen": 0}, "what": "one cell of amorphous La₀.₇Si₀.₃O₁.₆₅", "formula": "La26O61Si11", "method": "Quenched from the melt with the learned potential PET-MAD, which also gave the vibrations, and relaxed with its cell in r²SCAN (our DFT code). The gap with vibrations is from one snapshot, so its difference from the gap at rest is noisy. A gap is at Γ. It passes over one filled level for every 20 anions, and up to as many empty ones that are spread over fewer than ten atoms. The optical permittivity is from r²SCAN in VASP.", "check_against_measurements": {"summary": "Barriers for holes were compared with 18 photoemission values from three groups, mostly of simple oxides on GaN. A change of insulator within one group's values was 0.63 eV off, against 1.03 eV for predicting no change, but among the metal oxides alone it was hardly better than predicting no change. Barriers for electrons failed the same check (1.6 eV off, no better than no change), and oxynitrides, the interface's own dipole and the other properties are unchecked.", "properties": {"barrier for holes": {"bar": "missed, with an error in a change of 0.63 eV, where 0.5 was allowed and predicting no change gives 1.03", "least_change_taken_as_resolved": "0.65 eV"}}, "failed": {"barrier for electrons": "an error in a change of 1.63 eV, against a bar of 0.50 and 1.60 for predicting no change"}}, "known_limit": "Against 12 measured cases on GaN and SiC, ten of this method's conduction edges were within about 0.8 eV, as often high as low. MgO's was about 3 eV too low, and that of an oxide of Al and Ti 1.5 eV too high. So a change in the barrier for electrons between insulators was no better than predicting none.", "caveats": ["By our own rule, a cell is partly crystallised if its cations' strongest Bragg peak is over half a perfect crystal's. Glassy ones have 0.15 to 0.4 of it, and some lie between.", "The hybrid's gaps of these glasses can miss those of real films by about 2 eV either way. Silica's is 9.9 eV against a measured 8.9 (Afanas'ev and Stesmans, 2000), and MgO's barriers on GaN are 2.3 eV for holes and 0.1 for electrons, against a measured 1.2 and 2.8 (Supardan and colleagues, 2019)."], "quench_ps": 14.7, "partly_crystallised": false, "density_g_cm3": 5.331, "optical_permittivity_zz": 3.769, "gap_ev": {"r2scan": 4.535, "hse06": 5.613, "dielectric_dependent_pbe0": 6.497, "dielectric_dependent_pbe0_with_vibrations": 6.182}, "cations": {"La": {"anions_around": 7.308, "median_bond_angstrom": 2.527}, "Si": {"anions_around": 4.0, "median_bond_angstrom": 1.631}}, "largest_force_left_ev_angstrom": 0.037, "structure_from_learned_potential": {"lattice_angstrom": [[11.475, 0.0, 0.0], [0.0, 11.475, 0.0], [0.0, 0.0, 11.475]], "sites_fractional": [["O", 0.1842, 0.7639, 0.2955], ["La", 0.6284, 0.3592, 0.5244], ["La", 0.1325, 0.1974, 0.4558], ["La", 0.061, 0.5573, 0.9484], ["O", 0.885, 0.6121, 0.828], ["O", 0.6941, 0.4962, 0.6668], ["Si", 0.1469, 0.0427, 0.2192], ["La", 0.2728, 0.7685, 0.107], ["La", 0.8562, 0.944, 0.6248], ["Si", 0.6185, 0.9414, 0.3878], ["O", 0.8279, 0.4437, 0.1781], ["O", 0.7745, 0.1338, 0.1168], ["La", 0.1199, 0.2589, 0.8182], ["La", 0.7898, 0.1782, 0.8495], ["O", 0.1269, 0.3648, 0.0012], ["O", 0.6953, 0.0011, 0.4901], ["O", 0.2693, 0.0236, 0.2901], ["O", 0.6519, 0.2885, 0.9325], ["La", 0.9677, 0.2622, 0.0857], ["O", 0.749, 0.6202, 0.0454], ["La", 0.0141, 0.9179, 0.9428], ["La", 0.2725, 0.4929, 0.4537], ["O", 0.3093, 0.2764, 0.5203], ["O", 0.2285, 0.9644, 0.8147], ["O", 0.6749, 0.2508, 0.3421], ["Si", 0.8693, 0.2495, 0.594], ["O", 0.4304, 0.4486, 0.5977], ["O", 0.4034, 0.6289, 0.3259], ["O", 0.123, 0.9377, 0.1238], ["La", 0.988, 0.8158, 0.2787], ["O", 0.1534, 0.1222, 0.6567], ["O", 0.3209, 0.6699, 0.5611], ["Si", 0.8062, 0.7246, 0.7924], ["O", 0.8775, 0.8605, 0.4374], ["O", 0.4897, 0.9962, 0.4033], ["O", 0.9661, 0.258, 0.2974], ["La", 0.4431, 0.0417, 0.1858], ["O", 0.8878, 0.3702, 0.9298], ["O", 0.7423, 0.2069, 0.6398], ["O", 0.2947, 0.5576, 0.0178], ["Si", 0.7417, 0.9957, 0.1266], ["La", 0.767, 0.6821, 0.4624], ["O", 0.9806, 0.1238, 0.9202], ["O", 0.5942, 0.5499, 0.4347], ["O", 0.9411, 0.2902, 0.7078], ["La", 0.4578, 0.2699, 0.8904], ["O", 0.4589, 0.2387, 0.1039], ["O", 0.3588, 0.9486, 0.0056], ["La", 0.8347, 0.1232, 0.3478], ["O", 0.4314, 0.8453, 0.2122], ["O", 0.1353, 0.7507, 0.9351], ["Si", 0.8362, 0.5842, 0.1491], ["O", 0.6345, 0.9503, 0.0481], ["O", 0.6127, 0.8021, 0.3845], ["O", 0.0458, 0.917, 0.7102], ["O", 0.8449, 0.8458, 0.8522], ["O", 0.51, 0.8419, 0.6717], ["O", 0.4449, 0.0536, 0.8254], ["La", 0.9826, 0.4527, 0.3367], ["O", 0.1146, 0.5549, 0.748], ["O", 0.3852, 0.6472, 0.8138], ["O", 0.4979, 0.479, 0.9263], ["O", 0.1547, 0.1736, 0.1652], ["O", 0.8467, 0.3574, 0.5057], ["La", 0.3383, 0.823, 0.4097], ["La", 0.5176, 0.6345, 0.6504], ["La", 0.6331, 0.3298, 0.1708], ["Si", 0.3242, 0.0319, 0.8979], ["O", 0.274, 0.1583, 0.9314], ["La", 0.9502, 0.5049, 0.6432], ["Si", 0.5029, 0.5297, 0.3249], ["O", 0.9752, 0.6145, 0.1346], ["La", 0.217, 0.7262, 0.7254], ["O", 0.3035, 0.3301, 0.7538], ["La", 0.534, 0.0411, 0.6269], ["O", 0.4946, 0.2456, 0.6645], ["La", 0.602, 0.7344, 0.1702], ["O", 0.6738, 0.9865, 0.2604], ["O", 0.0418, 0.0281, 0.3151], ["La", 0.2793, 0.357, 0.1373], ["O", 0.8571, 0.9171, 0.1287], ["O", 0.6854, 0.0086, 0.7605], ["O", 0.8218, 0.742, 0.652], ["O", 0.4721, 0.7019, 0.0118], ["O", 0.0914, 0.3891, 0.5071], ["O", 0.5768, 0.5322, 0.2038], ["Si", 0.4124, 0.5907, 0.943], ["O", 0.1786, 0.4336, 0.2799], ["O", 0.6684, 0.6951, 0.8166], ["O", 0.7996, 0.6671, 0.2604], ["La", 0.5644, 0.8689, 0.8678], ["Si", 0.167, 0.9858, 0.6822], ["La", 0.7178, 0.4863, 0.885], ["O", 0.9333, 0.1387, 0.5318], ["O", 0.2434, 0.9143, 0.5896], ["O", 0.4427, 0.4023, 0.3323], ["O", 0.9508, 0.6015, 0.4692], ["Si", 0.3772, 0.3217, 0.6343]]}, "structure_after_r2scan": {"lattice_angstrom": [[11.315, 0.03, -0.12], [0.03, 11.439, -0.336], [-0.12, -0.336, 11.794]], "sites_fractional": [["O", 0.1852, 0.7907, 0.2802], ["La", 0.6336, 0.3389, 0.5286], ["La", 0.1804, 0.1382, 0.4769], ["La", 0.0516, 0.5668, 0.9482], ["O", 0.8802, 0.6274, 0.8226], ["O", 0.7238, 0.4456, 0.6867], ["Si", 0.1291, 0.0895, 0.2047], ["La", 0.2669, 0.7925, 0.0913], ["La", 0.8566, 0.9454, 0.6168], ["Si", 0.6021, 0.922, 0.3957], ["O", 0.9362, 0.5106, 0.1456], ["O", 0.6395, 0.0953, 0.1078], ["La", 0.1285, 0.2756, 0.8122], ["La", 0.7763, 0.205, 0.8066], ["O", 0.1135, 0.3724, 0.9897], ["O", 0.6819, 0.9742, 0.5002], ["O", 0.2601, 0.1054, 0.2669], ["O", 0.6786, 0.3008, 0.9665], ["La", 0.9308, 0.2863, 0.0479], ["O", 0.7465, 0.6138, 0.0565], ["La", 0.0021, 0.922, 0.933], ["La", 0.2913, 0.4626, 0.4545], ["O", 0.368, 0.21, 0.5641], ["O", 0.234, 0.9607, 0.8211], ["O", 0.645, 0.2126, 0.354], ["Si", 0.8978, 0.2259, 0.572], ["O", 0.4414, 0.4276, 0.6093], ["O", 0.4228, 0.6141, 0.3336], ["O", 0.1169, 0.9762, 0.1126], ["La", 0.9925, 0.8526, 0.2664], ["O", 0.1496, 0.1151, 0.6805], ["O", 0.3159, 0.6529, 0.558], ["Si", 0.7955, 0.7289, 0.7777], ["O", 0.8972, 0.8579, 0.4421], ["O", 0.4709, 0.9796, 0.4144], ["O", 0.8431, 0.2805, 0.2284], ["La", 0.4469, 0.0548, 0.204], ["O", 0.8941, 0.4002, 0.8903], ["O", 0.7687, 0.1763, 0.6054], ["O", 0.2759, 0.5645, 0.0112], ["Si", 0.7106, 0.9792, 0.1398], ["La", 0.7857, 0.6819, 0.4387], ["O", 0.947, 0.1279, 0.8991], ["O", 0.6065, 0.5556, 0.4805], ["O", 0.9574, 0.2867, 0.6848], ["La", 0.475, 0.2647, 0.9194], ["O", 0.4448, 0.2576, 0.1188], ["O", 0.3649, 0.965, 0.0149], ["La", 0.8245, 0.1219, 0.3429], ["O", 0.4205, 0.8488, 0.2148], ["O", 0.1349, 0.7617, 0.9142], ["Si", 0.8668, 0.6349, 0.1317], ["O", 0.6683, 0.8679, 0.0615], ["O", 0.5948, 0.7815, 0.3872], ["O", 0.0535, 0.8998, 0.7074], ["O", 0.8263, 0.8583, 0.8321], ["O", 0.5005, 0.8429, 0.6872], ["O", 0.4444, 0.0594, 0.8374], ["La", 0.994, 0.412, 0.3338], ["O", 0.1049, 0.5356, 0.7513], ["O", 0.3739, 0.63, 0.8122], ["O", 0.4883, 0.4768, 0.9406], ["O", 0.0955, 0.2172, 0.1595], ["O", 0.8649, 0.3191, 0.4777], ["La", 0.3416, 0.7972, 0.4043], ["La", 0.5106, 0.6411, 0.6552], ["La", 0.633, 0.3175, 0.1941], ["Si", 0.3235, 0.039, 0.9076], ["O", 0.2676, 0.166, 0.9418], ["La", 0.923, 0.494, 0.6546], ["Si", 0.5336, 0.5293, 0.3591], ["O", 0.9628, 0.7252, 0.0795], ["La", 0.2021, 0.7081, 0.7266], ["O", 0.3269, 0.3213, 0.7724], ["La", 0.5092, 0.0344, 0.631], ["O", 0.5402, 0.2513, 0.7085], ["La", 0.5869, 0.7173, 0.1722], ["O", 0.657, 0.9588, 0.2725], ["O", 0.0445, 0.062, 0.3113], ["La", 0.257, 0.3588, 0.1262], ["O", 0.8504, 0.9929, 0.1618], ["O", 0.6753, 0.0286, 0.7617], ["O", 0.8047, 0.7308, 0.6397], ["O", 0.4571, 0.7022, 0.0123], ["O", 0.1353, 0.3281, 0.4728], ["O", 0.631, 0.53, 0.2598], ["Si", 0.3974, 0.5881, 0.9419], ["O", 0.1891, 0.4522, 0.2825], ["O", 0.6594, 0.6955, 0.8096], ["O", 0.8264, 0.7058, 0.2487], ["La", 0.5862, 0.892, 0.8725], ["Si", 0.1722, 0.9781, 0.6927], ["La", 0.7096, 0.4973, 0.8909], ["O", 0.9635, 0.1109, 0.5182], ["O", 0.2514, 0.9302, 0.5865], ["O", 0.4814, 0.3975, 0.3647], ["O", 0.941, 0.5551, 0.4666], ["Si", 0.4112, 0.3047, 0.6649]]}, "run_times": ["r²SCAN and HSE06 on the channel's crystal in our DFT code (8 atoms): 8 s on 16 vCPUs (Intel Xeon).", "melt, quench and vibrations of the glass with PET-MAD, 6 runs (98 atoms): 1,743 to 2,119 s each on 4 vCPUs (AMD EPYC).", "r²SCAN relaxation of the glass in our DFT code, 6 runs (98 atoms): 202 to 848 s each on 16 vCPUs (AMD EPYC, Intel Xeon).", "levels of the glass in our DFT code, once with HSE06 and twice with dielectric-dependent PBE0, 6 runs (98 atoms): 207 to 514 s each on 16 vCPUs (AMD EPYC).", "melt and quench of the insulator on the channel with PET-MAD, 10 runs (270 atoms): 756 to 2,192 s each on 16 vCPUs (AMD EPYC, Intel Xeon).", "r²SCAN relaxation of the stack in our DFT code, 10 runs (366 atoms): 169 to 411 s each on 16 vCPUs (AMD EPYC, Intel Xeon)."]}